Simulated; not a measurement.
{"title": "A matched pair for the selective deposition of Si₃N₄: SiH₃(NSi₂H₆), with no inhibitor, on H-terminated Si and on SiO₂", "precursor": "SiH₃(NSi₂H₆) [trisilylamine]", "series": ["Selective deposition: each precursor, with no inhibitor, on two surfaces. The first is Si(100)-(2×1), with one H on each dimer atom, and the second is amorphous SiO₂ with 4.1 OH per nm²"], "method": "Plane-wave PAW DFT, on periodic slabs. Learned potentials quenched any glass and proposed the poses and paths, and r²SCAN+rVV10 refined the lowest, so it gives the structures, bond lengths and charges. The other functionals' energies are single points on those structures, with hybrids only where the slab has a gap. A lower pose or path may exist, and only a few sorts of first reaction were searched.", "known_errors": "Such calculations failed our test of whether they predict a measured selectivity. A kinetic rule, which we fixed beforehand, turned their energies into a call of growth on one surface, on the other, or with no selectivity. It was right for 22 of 50 published cases (44%), where always saying “no selectivity” is right for 25. Of the 25 selective cases it got 6 and had 3 backwards, and it called 9 of the other 25 selective. Where all the functionals agreed it was right for 19 of 38. On 24 further cases it got 11, as does that same guess. This tests the slabs, the energies and that rule together, and says nothing of any one energy's accuracy. The simpler comparisons of rates that are given here weren't tested themselves, and neither they nor the methods' agreement should be read as a forecast of whether or where a film grows. Each surface is one small, ideal patch, which is taken to stay as it is. A rate is that of the most reactive site that was found, however scarce, so a face with few such sites can seem as reactive as one with many. Steps, grain boundaries, dirt, later reactions, the precursor's decomposition in the gas and the growth of nuclei are left out, so a ratio of first steps' rates isn't a film's selectivity. This method's transition states missed our check against measurements: r²SCAN+rVV10 put 18 of 19, mostly of small molecules on silicon and metals, lower against the gas than experiments do, and was off by 0.38 eV on average (76% of their mean size, or 3.7 decades in a rate at 250 °C), and rev-vdW-DF2 by 0.30 eV (59%). A second check judged r²SCAN+rVV10's mean errors by pass marks that we fixed beforehand. Its measurements are mostly of small molecules, and its desorptions mostly of weakly bound ones, near 200 K. The 55 free-energy barriers to desorption from metals were 22% off, mostly too high, which passes, but is no better than guessing one value for all (rev-vdW-DF2 was 30% off, mostly too low, and misses). Without Au and Ag r²SCAN+rVV10's error is 32%, which would miss. The 31 on bare oxides and graphite were 18% off, which passes (rev-vdW-DF2 was 29% off, and misses). The 20 prefactors of desorption were 1.5 decades off, mostly too high, which only just passes, but is no better than guessing one value for all. The 16 free-energy barriers to a first reaction on metals were 26% off, mostly too low, which misses (rev-vdW-DF2 was 26% off, mostly too low, and misses). The 14 free-energy barriers to a layer's decomposition on metals were 51% off, mostly too high, which misses, and is no better than guessing one value for all (rev-vdW-DF2 was 50% off, and misses). The worst was four times too high, in a perfect layer that left its fragments no free site, and 3 more layers gave no value. The 10 chances that a precursor reacts at a collision were 4.2 decades off, too high in 8, which misses, and is no better than guessing one value for all (rev-vdW-DF2 was 4.0 decades off, too high in 8, and misses). About half of those references are our estimates from the dose that saturates a face, whereas the calculation is for its best site. The 12 chances that H₂ or CH₄ reacts at a collision with a metal were 1.6 decades off, too high in 12, which passes (rev-vdW-DF2 was 1.0 decades off, too high in 10, and passes). The 43 full layers' densities were 27% off, which misses. On metals the outcome was right for 42 of 43 molecules that react on heating, and 18 of 27 that leave whole, which misses. Another 5 of its slowest cases hadn't ended. No rate was checked for a precursor of Mo, Ru or Hf, on a native oxide, or for any precursor on a layer. Our H-terminated Si(100) is taken to keep all its H, but a dimer's loss of H₂ costs only 2.2 eV on average in r²SCAN+rVV10. So a hot face has some bare dimers, whose reactions are left out, and can outweigh those that are given. The SiO₂ slab isn't in its lowest form. The values here count from the slab as it was prepared, unless they say otherwise.", "definitions": "Energies are electronic ones, in eV, with no zero-point term. A binding energy, a top and a reaction energy count from the surface and the molecule apart, and are negative where they lie lower. A reaction's top is its highest saddle, or what stands in for one, and its products may lie higher still. Its barrier is that top above the whole molecule's bound state, as it's given. No barrier was searched between that state and the gas or a path's start, so the desorption barrier is taken as the binding's size. A reaction's values are those of the site where its path was followed, and its product may lie lower at another. A table of the fastest reaction's rates takes each method's own fastest at each temperature. A star marks what is bound to the surface, and ·H a molecule or ligand that has taken up a hydrogen.", "rates": {"about": "Rates are by transition-state theory, from each named method's energies on r²SCAN+rVV10's structures, with a value for each temperature. The spread is the range of the methods' logarithms. rev-vdW-DF2 and optB88-vdW are close kin, so their agreement shows little. Gases are ideal, with their translation, rigid rotation, symmetry number and spin. Calculated vibrations are r²SCAN+rVV10's harmonic ones, of the whole molecule and of the surface's light atoms that it engages. A small imaginary one counts as real, and any under 50 cm⁻¹ is raised to that. Estimated vibrations come from a rule of ours, which turns a gas's rigid motions into soft vibrations and is fitted to calculated ones, so their prefactors are only typical ones. On 919 calculated states, most of them outside that fit, it misses the free energy's thermal part by 12% on average (about 13-fold in a rate at 280 °C), and by far more with bulky ligands, so it's shifted to match a like calculated state where there is one. Every site is taken to cover 0.2 nm², to match the calculated one, to ignore its neighbours and to trap each molecule that strikes it while it's empty. Desorption follows from that by detailed balance. “At once” marks a constant over kT/h, about 10¹³ s⁻¹, where this theory fails and no spread is given. A reaction's rate is how fast an unreacted site is converted for good, if that were its only reaction. A product can fall back until its by-product leaves, or until a further step uses it up, which is assumed to take a second. Only the time that a site spends unreacted is counted, so a rate can exceed that step's. The rate includes the wait for a molecule, so it can't exceed the collisions, and methods that all reach that limit may still differ on the barrier. Tunnelling, other conformers and a weakly bound molecule's free gliding are left out, so the spread isn't the whole error. These are single steps on an ideal face, and not rates of growth.", "celsius": [150, 250, 350], "pressures_Pa": {"precursor": 10}}, "surfaces": {"H-terminated Si": {"is": "Si(100)-(2×1), with one H on each dimer atom", "note": "This is the flat monohydride, whereas a wafer that was last cleaned in HF is rougher and richer in H.", "slab's_band_edges_from_the_vacuum_eV": {"r²SCAN+rVV10": {"highest_filled": -5.24, "lowest_empty": -3.56}, "HSE06-D3(BJ)": {"highest_filled": -5.49, "lowest_empty": -3.37}}}, "SiO₂": {"is": "amorphous SiO₂ with 4.1 OH per nm²", "note": "This is one patch of 1.5 nm² of one glass, whose sites differ from each other and from other patches'. It has strained small rings, and hollows about 5 Å deep.", "slab's_band_edges_from_the_vacuum_eV": {"r²SCAN+rVV10": {"highest_filled": -8.15, "lowest_empty": -1.93}, "HSE06-D3(BJ)": {"highest_filled": -9.09, "lowest_empty": -1.75}}}}, "precursor_on_the_clean_surfaces": {"H-terminated Si": {"cell": "1.18 nm², 80 atoms before the gas, 2×2 k-points and 510 eV", "whole_molecule": {"held_by": "no bond or hydrogen bond, going by distances", "shortest_distances_Å": {"its Si to the face's H": 2.85}, "binding_energy_eV": {"r²SCAN+rVV10": -0.42, "rev-vdW-DF2": -0.44, "optB88-vdW": -0.58, "HSE06-D3(BJ)": -0.64, "ωB97M-V": -0.58, "spread": "0.22 eV (52%)"}, "vibrations": "calculated", "desorption": {"log10_rate_constant_per_second": {"r²SCAN+rVV10": ["at once", "at once", "at once"], "rev-vdW-DF2": ["at once", "at once", "at once"], "optB88-vdW": [11.3, 12.4, "at once"], "HSE06-D3(BJ)": [10.6, 11.9, 12.7], "ωB97M-V": [11.3, 12.4, "at once"]}}}, "fastest_reaction_by_r²SCAN+rVV10_at_250_C": {"equation": "Si–H* + SiH₃(NSi₂H₆) → Si–SiH₃* + disilazane", "sort": "exchange of its NSi₂H₆ with the face's Si–H", "lengths_at_its_top_Å": {"Si–H, parting": 2.31, "H–N, forming": 1.06, "Si–Si, forming": 3.08}, "barrier_eV": {"r²SCAN+rVV10": 1.66, "rev-vdW-DF2": 1.53, "optB88-vdW": 1.65, "HSE06-D3(BJ)": 1.5, "ωB97M-V": 1.82, "spread": "0.32 eV (19%)"}, "top_eV": {"r²SCAN+rVV10": 1.24, "rev-vdW-DF2": 1.09, "optB88-vdW": 1.07, "HSE06-D3(BJ)": 0.86, "ωB97M-V": 1.24, "spread": "0.38 eV (31%)"}, "reaction_energy_with_the_by_product_in_the_gas_eV": {"r²SCAN+rVV10": 0.24, "rev-vdW-DF2": 0.18, "optB88-vdW": 0.2, "HSE06-D3(BJ)": 0.06, "ωB97M-V": 0.29, "spread": "0.23 eV (96%)"}, "desorption_barrier_of_the_by_product_eV": {"r²SCAN+rVV10": 0.28, "rev-vdW-DF2": 0.27, "optB88-vdW": 0.37, "HSE06-D3(BJ)": 0.4, "ωB97M-V": 0.36, "spread": "0.13 eV (46%)"}, "vibrations": "calculated", "log10_prefactor_per_second_at_250_C": 11.9}, "log10_rate_of_the_fastest_reaction_per_site_per_second": {"r²SCAN+rVV10": [-17.3, -14.2, -12.0], "rev-vdW-DF2": [-15.6, -12.8, -10.9], "optB88-vdW": [-15.3, -12.6, -10.7], "HSE06-D3(BJ)": [-12.8, -10.5, -9.0], "ωB97M-V": [-16.6, -13.8, -11.9], "spread": [4.5, 3.7, 3.0]}, "other_reactions": [{"equation": "Si–H* + SiH₃(NSi₂H₆) → Si–NSi₂H₆* + SiH₄", "doubts": ["Some of these results are doubtful; see the notes after them."], "r²SCAN+rVV10": {"top_eV": 1.25, "reaction_energy_with_the_by_product_in_the_gas_eV": -0.13}, "notes_on_the_results": {"doubts": ["One of its bonds parts where no saddle was located, so its saddle is that of another stage."]}}, {"equation": "SiH₃(NSi₂H₆) → SiH₃* + NSi₂H₆*, opening one of the face's Si–Si bonds", "r²SCAN+rVV10": {"top_eV": 1.46, "reaction_energy_eV": -0.06}}]}, "SiO₂": {"cell": "1.45 nm², 101 atoms before the gas, 1×1 k-points and 540 eV", "whole_molecule": {"held_by": "1 dihydrogen bond between its H and the face's H", "shortest_distances_Å": {"its H to the face's H": 1.69}, "bader_charge_of_the_bound_molecule_e": 0.06, "binding_energy_eV": {"r²SCAN+rVV10": -0.69, "rev-vdW-DF2": -0.66, "optB88-vdW": -0.95, "HSE06-D3(BJ)": -0.92, "ωB97M-V": -0.78, "spread": "0.29 eV (42%)"}, "vibrations": "calculated", "desorption": {"log10_prefactor_per_second_at_250_C": 17.4, "log10_rate_constant_per_second": {"r²SCAN+rVV10": [10.5, 11.8, 12.7], "rev-vdW-DF2": [10.9, 12.1, 13.0], "optB88-vdW": [7.4, 9.4, 10.6], "HSE06-D3(BJ)": [7.8, 9.7, 10.9], "ωB97M-V": [9.4, 11.0, 12.0], "spread": [3.5, 2.7, 2.4]}}}, "fastest_reaction_by_r²SCAN+rVV10_at_250_C": {"equation": "O–H* + SiH₃(NSi₂H₆) → O–SiH₃* + disilazane", "sort": "exchange of its NSi₂H₆ with the face's O–H", "lengths_at_its_top_Å": {"O–H, parting": 1.22, "H–N, forming": 1.04, "Si–O, forming": 2.31}, "barrier_eV": {"r²SCAN+rVV10": 0.62, "rev-vdW-DF2": 0.52, "optB88-vdW": 0.63, "HSE06-D3(BJ)": 0.76, "ωB97M-V": 0.72, "spread": "0.24 eV (39%)"}, "top_eV": {"r²SCAN+rVV10": -0.07, "rev-vdW-DF2": -0.15, "optB88-vdW": -0.32, "HSE06-D3(BJ)": -0.16, "ωB97M-V": -0.07, "spread": "0.25 eV"}, "reaction_energy_with_the_by_product_in_the_gas_eV": {"r²SCAN+rVV10": -0.46, "rev-vdW-DF2": -0.44, "optB88-vdW": -0.5, "HSE06-D3(BJ)": -0.46, "ωB97M-V": -0.48, "spread": "0.06 eV (13%)"}, "desorption_barrier_of_the_by_product_eV": {"r²SCAN+rVV10": 0.57, "rev-vdW-DF2": 0.5, "optB88-vdW": 0.68, "HSE06-D3(BJ)": 0.67, "ωB97M-V": 0.62, "spread": "0.18 eV (32%)"}, "vibrations": "calculated", "log10_prefactor_per_second_at_250_C": 11.1}, "log10_rate_of_the_fastest_reaction_per_site_per_second": {"r²SCAN+rVV10": [-1.3, -1.5, -1.6], "rev-vdW-DF2": [-0.4, -0.8, -1.0], "optB88-vdW": [1.7, 0.9, 0.5], "HSE06-D3(BJ)": [-0.3, -0.7, -0.9], "ωB97M-V": [-1.4, -1.5, -1.6], "spread": [3.1, 2.4, 2.1]}, "other_reactions": [{"equation": "O–H* + SiH₃(NSi₂H₆) → O–SiH₂(NSi₂H₆)* + H₂", "r²SCAN+rVV10": {"top_eV": 0.7, "reaction_energy_with_the_by_product_in_the_gas_eV": -1.36}}]}}, "comparison": {"about": "These are calculated steps on ideal slabs, and no forecast of whether or where a film grows, even where the methods agree. A rule that we built on such steps called 22 of 50 published cases of selective deposition rightly (44%), where always saying “no selectivity” gets 25. What follows comes from the same states as the rates above. The precursor's uptake is how often an empty site gains it for at least a second. Where the bound molecule stays that long, every collision is assumed to count, less any that a calculated saddle before that state turns back. Otherwise it's the collisions times the chance of its likeliest reaction that leaves its central atom there. It has a range where a product can fall back or carry that atom off, or where the whole molecule, if it ignored its neighbours, would fill most sites but leaves within a second, as the further step that uses that state up takes a second or no time. Where r²SCAN+rVV10 has a by-product leave within that second, its calculated exit is the further step, and gives no range.", "log10_of_the_precursor's_uptake_on_H-terminated Si_over_that_on_SiO₂": {"r²SCAN+rVV10": [-16.0, -12.7, -10.4], "rev-vdW-DF2": [-15.1, -12.0, -9.9], "optB88-vdW": [-17.0, -13.5, -11.1], "HSE06-D3(BJ)": [-12.5, -9.9, -8.1], "ωB97M-V": [-15.2, -12.3, -10.3], "spread": [4.5, 3.6, 3.0]}, "at_250_C": "By r²SCAN+rVV10, on H-terminated Si the precursor is taken up by reacting (Si–H* + SiH₃(NSi₂H₆) → Si–SiH₃* + disilazane), at under 10^-10 s⁻¹. On SiO₂ the precursor is taken up by reacting (O–H* + SiH₃(NSi₂H₆) → O–SiH₃* + disilazane), at about 10^-2 s⁻¹. Its calculated uptake is at least tenfold faster on SiO₂ by all 5 methods."}, "run_times": {"about": "Measured hours of all the calculations that this pair draws on, most of which other records share. A card is a GPU.", "programs": ["dft", "dft", "PET-MAD-S 1.6.0", "simple-dftd3 1.7"], "r²SCAN+rVV10": {"core_hours": 158.7}, "rev-vdW-DF2": {"core_hours": 9.04}, "optB88-vdW": {"core_hours": 8.56}, "HSE06-D3(BJ)": {"core_hours": 47.28, "card_hours": 0.01}, "ωB97M-V": {"core_hours": 86.37, "card_hours": 0.02}, "searches, and other runs": {"core_hours": 117.73, "card_hours": 0.12}}}